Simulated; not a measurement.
{"formula": "PtO2", "space_group": "Pnnm", "property": "point defect", "of": {"defect": "S on O's site"}, "method": {"name": "HSE06 supercell at one k-point, with the atoms held where r²SCAN left them after a search in PBEsol, and corrected for its size", "program": "VASP 6.6.1, with our DFT code for the band gap and the permittivities, and pydefect 0.10.1 for the correction", "known_error": "This sort of defect wasn't checked systematically, but donors' levels deeper than 0.1 eV were 0.3 eV from measured ones on average, and anion vacancies' 0.5 eV."}, "notes": ["Charges from +2 to −2 were calculated, in a supercell of 78 atoms whose images lie 9.6 Å apart. There, at one mean-value k-point, away from Γ, VASP relaxed 13 defect structures with PBEsol, and then, with r²SCAN, the best at each charge that the defect held. A relaxation stops, often at its first step in the second functional, once it is predicted to gain under 4 meV more in the first or 8 meV in the second, and that gain is counted. One that runs out of steps may have up to 50 meV left. The size correction (after Kumagai and Oba) uses a static permittivity of 14.7 to 15.2 by axis.", "VASP then ran HSE06 on three of the defect's structures and on the perfect cell, with the atoms held. Those are the states that were stable in r²SCAN or might become so, and the hybrid hasn't tested any other charge. The valence-band top is the perfect cell's highest level, moved by r²SCAN's step from its k-point to the true top, and the gap of 2.0 eV is HSE06's by our DFT code. These values leave out spin–orbit coupling, which hardly changes the ground state's gap.", "An electron that might trap itself beside it wasn't sought. Only the nearest neighbours are listed, so longer bonds may be left out.", "The remaining notes are on the crystal's structure and ground state.", "The measured crystal that matches it was made under high pressure, and may be only metastable at normal pressure."], "caution": "Some of these results are doubtful; see the notes after them.", "values": {"host_band_gap_eV": 2.04, "stable_charges": [1, 0], "transition_levels": [{"charges": "+1/0", "above_valence_band_eV": 0.35, "below_conduction_band_eV": 1.69}]}, "structure": {"cell": {"a": 4.53, "b": 4.51, "c": 3.147}, "sites": [["Pt", "2a", 0, 0, 0], ["O", "4g", 0.2621, 0.3578, 0]], "relaxed_in": "r²SCAN", "starting_structure": "a measured one from the Crystallography Open Database"}, "ground_state": {"method": "r²SCAN", "program": "our DFT code", "energy_above_hull_meV_per_atom": 0, "magnetic_order": "none"}, "notes_on_the_results": {"notes": ["As the Fermi level rises through the gap, the defect's charge goes from +1 to 0. (+1/0) lies 0.35 eV above the valence-band top and 1.69 eV below the conduction-band bottom. No negative state was found to be stable in the gap.", "Counting from the valence-band top, the study from r²SCAN's energies, in the same gap, has no level in the gap.", "At a charge of 0, it has 3 Pt at 2.16 to 2.19 Å and 1 O at 2.53 Å, where O had 3 Pt at 2.01 Å and 1 O at 2.70 Å, and lies 0.3 Å off the site. At a charge of +1, with one unpaired electron and 58% of the atoms' spin on one O and one S, it has 3 Pt at 2.15 to 2.18 Å and 1 O at 2.56 Å, where O had 3 Pt at 2.01 Å and 1 O at 2.70 Å, and lies 0.3 Å off the site.", "At a charge of +1, HSE06 leaves a force of 1.0 eV/Å, net of any in the perfect cell, on an atom, so that state might gain up to some tenths of an eV by relaxing.", "The remaining notes are on the crystal's structure and ground state.", "In our tests on compounds of Rh, Ir, Pd, Pt or Au with oxygen or a halogen, so narrow a gap in r²SCAN was typically 45 to 65% narrower than HSE06's, which may itself be too wide."]}, "run_times": {"this_property": ["Our DFT code, r²SCAN single point (6 atoms, 175 k-points): 6 s on 4 vCPUs (AMD EPYC).", "Our DFT code, HSE06 single point with band energies (6 atoms, 250 k-points, bands at 10 k-points): 53 s on 16 vCPUs (AMD EPYC).", "Our DFT code, r²SCAN single point with band energies (6 atoms, 441 k-points, bands at 4 k-points): 6 s on 4 vCPUs (AMD EPYC).", "Our DFT code, r²SCAN DFPT Γ-point phonons, permittivity and Born charges with their ground state (6 atoms, 350 k-points, further k-points of its own for the field's response): 16 s on 16 vCPUs (AMD EPYC).", "pydefect, finite-size charge corrections, 16 runs: 2 to 3 s each on 4 vCPUs, summing to 43 s.", "Its runs, timed or not, include those on the perfect crystal, and the semilocal search for the defect's structures."]}}